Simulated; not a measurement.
{"formula": "Ca3BiP", "space_group": "Pnma", "property": "refractive index and optical absorption", "method": {"name": "r²SCAN+rVV10 by independent particles, moved to HSE06's gap, without excitons, local fields, phonons or spin–orbit coupling", "program": "dft", "known_error": "In our tests on 54 crystals with direct gaps over 1.2 eV, it missed the refractive index measured below the gap by 3% on average, while Abbe numbers were about a quarter too high, and absorption near the edge was often only half the measured."}, "notes": ["If p, d or f levels of Bi form a band edge, spin–orbit coupling mixes them, which can shrink the spread between polarisations.", "The onsets share the error of HSE06's gap. In our tests on 56 compounds of Tl, Pb or Bi, HSE06 without spin–orbit coupling missed the measured gap by 0.5 eV on average, and was usually too wide.", "The remaining notes are on the crystal's structure and ground state.", "Without spin–orbit coupling, the gap in r²SCAN+rVV10 of a compound of Pb, Bi or Po can be far wider than the real one, as it is in PbTe and Bi₂Te₃.", "With spin–orbit coupling a gap in r²SCAN+rVV10 is usually too narrow, so it needn't be nearer the real one than the gap without."], "caution": "Some of these results are doubtful; see the notes after them.", "structure": {"cell": {"a": 7.785, "b": 10.643, "c": 7.479}, "sites": [["Ca", "4c", 0.0385, 0.25, 0.0992], ["Ca", "8d", 0.1986, 0.0506, 0.6961], ["Bi", "4c", 0.4391, 0.25, 0.9842], ["P", "4a", 0, 0, 0]], "relaxed_in": "r²SCAN+rVV10", "starting_structure": "a calculated one from the Open Quantum Materials Database"}, "values": {"refractive_index_at_long_wavelengths": 3.0, "electronic_permittivity": 8.97, "refractive_index_at_589_nm": 3.99, "refractive_index_at_589_nm_by_polarisation": {"along a": 4.07, "along b": 3.97, "along c": 3.92}, "birefringence_at_long_wavelengths": 0.075, "birefringence_at_589_nm": 0.158, "abbe_number": null, "onset_of_direct_absorption_at_1_per_μm_eV": 1.58, "onset_above_band_gap_eV": 0.13, "onset_of_direct_absorption_at_10_per_μm_eV": 2.11, "direct_absorption_at_589_nm_per_μm": 9.7, "efficiency_of_an_ideal_solar_cell_0.5_μm_thick_by_direct_absorption_percent": 28.4}, "ground_state": {"method": "r²SCAN+rVV10", "program": "dft", "energy_above_hull_meV_per_atom": 0, "magnetic_order": "none"}, "notes_on_the_results": {"notes": ["Every transition is moved up by 0.08 eV, which makes the least direct gap 1.45 eV, as in HSE06. That is also its band gap.", "The transition across r²SCAN+rVV10's least direct gap, at Γ, is allowed: its Kane energy 2|p|²/m is 1.19 eV, as a mean over polarisations (0.00 along a, 3.6 along b and 0.00 along c). Another strong transition lies only 0.05 eV higher, and isn't counted.", "Some polarisation reaches 1 per μm at 1.53 eV, and at 1.69 eV all of them do, a spread of 0.15 eV. By axis, it is first reached at 1.53 eV along a, 1.69 eV along b and 1.65 eV along c.", "Up to 8 eV, the mean ε₂, smoothed, has a peak of 15 at 2.7 eV.", "Light of 589 nm lies above the direct gap, so the index there is the real part of a complex one, which we haven't tested and which can change fast with the wavelength. The mean index rises by 0.2874 from 656 to 486 nm, for an Abbe number of 10.4, which doesn't count, since the crystal absorbs at or near those wavelengths.", "Sunlight (AM1.5G) offers 30.8 mA/cm² above the band gap of 1.45 eV, of which a film 500 nm thick on a mirror, with no reflection at its front, absorbs 26.8. With only the radiative loss of a perfect absorber with that gap, a film's efficiency would be 28.4%.", "Spin–orbit coupling, which is left out, narrows the least direct gap by 0.34 eV, and may move the onsets by as much. The absorption at 589 nm could then be much stronger. A solar cell's efficiency could be far from this one."]}, "run_times": {"this_property": ["HSE06 single point with band energies (20 atoms, 24 k-points, bands at 3 k-points): 57 s on 32 vCPUs (AMD EPYC).", "r²SCAN+rVV10 single point with independent-particle optics, 2 runs (20 atoms, 36 k-points): 73 s (1 k-point for the optics, 92 empty bands) and 17 min (168 empty bands) on 4 vCPUs (AMD EPYC).", "Together these used 1.7 vCPU-hours."]}}